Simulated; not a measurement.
{"formula": "MoO3", "space_group": "Pc", "property": "surface energy and band edges", "of": {"face": "(0 0 1)", "terminations": ["2 O, with MoO2 at 1.66 Å beneath it as cut", "2 O, with Mo at 0.37 Å beneath it as cut"]}, "method": {"name": "r²SCAN on a slab", "program": "dft"}, "notes": ["The cut breaks 7.0 Mo–O (2.11 to 2.14 Å) bonds per nm², for the two new faces together.", "The slab's two sides differ, so its energy and stress are their means, and any pair of numbers is in the order of the terminations.", "The slab is bare and stoichiometric. A learned potential (PET-OMat) chose its cut.", "The remaining notes are on the crystal's structure and ground state.", "The gap in r²SCAN is typically 20 to 30% too narrow, by our tests."], "caution": "Some of these results are doubtful; see the notes after them.", "values": {"mean_surface_energy_J_per_m2": null, "ionisation_energy_eV": null, "electron_affinity_eV": null}, "structure": {"cell": {"a": 5.341, "b": 5.375, "c": 9.215, "beta": 124.83}, "sites": [["Mo", "2a", 0, 0.2418, 0], ["Mo", "2a", 0.4997, 0.2448, 0.4857], ["O", "2a", 0.2611, 0.4668, 0.4858], ["O", "2a", 0.3242, 0.0316, 0.9849], ["O", "2a", 0.3841, 0.2579, 0.264], ["O", "2a", 0.7641, 0.2426, 0.7688], ["O", "2a", 0.8202, 0.4669, 0.0487], ["O", "2a", 0.8862, 0.0355, 0.5488]], "relaxed_in": "r²SCAN", "starting_structure": "a calculated one from the Materials Project", "slab": {"atoms": 96, "thickness_A": 22.7, "surface_cell": {"a": 5.34, "b": 10.75, "gamma": 90.0}}}, "ground_state": {"method": "r²SCAN", "program": "dft", "energy_above_hull_meV_per_atom": 15, "magnetic_order": "none"}, "notes_on_the_results": {"notes": ["As cut, the slab has an electric field inside, from a polar cut or from charge that passes between its sides, and it wasn't relaxed. Another termination of this face needn't have one. Such a field tilts a slab's levels, and makes its energy depend on its thickness. So its figures are unreliable, and none is given as a value.", "The remaining notes are on the crystal's structure and ground state.", "The crystal's relaxation began in space group P1 with 16 atoms in the primitive cell, and ended within 0.03 Å of the higher symmetry of space group Pc.", "The crystal lies 15 meV per atom above another structure of this formula, one from the Materials Project in space group P2_1/c."], "on_the_method": {"known_error": "None applies, since it gives no value."}}, "run_times": {"this_property": ["The learned potential PET-OMat, first guess at the structure, which DFT may not use (16 atoms): 13 s on 4 vCPUs (AMD EPYC).", "The learned potential PET-OMat, screening and relaxations of candidate slabs, 6 runs (at most 128 atoms): from 4.4 min (1 face) to 17 min (14 faces) on 16 vCPUs (AMD EPYC), summing to 43 min.", "r²SCAN relaxation in a fixed cell, 6 runs (cell with vacuum): from 38 s (32 atoms, 9 k-points, 16 steps) to 98 s (96 atoms, 6 k-points, 10 steps) on 16 vCPUs (AMD EPYC), summing to 7.3 min.", "r²SCAN single point, 23 runs: from 9 s (32 atoms, 30 k-points) to 5.1 min (96 atoms, 66 k-points, cell with vacuum) on 16 vCPUs (AMD EPYC), summing to 30 min.", "r²SCAN single point, 4 runs: from 14 s (16 atoms, 60 k-points) to 21 s (32 atoms, 6 k-points, cell with vacuum) on 4 vCPUs (AMD EPYC), summing to 65 s.", "r²SCAN single point with band energies, 3 runs (cell with vacuum): from 50 s (48 atoms, 12 k-points, bands at 29 k-points) to 93 s (96 atoms, 6 k-points, bands at 17 k-points) on 16 vCPUs (AMD EPYC), summing to 3.9 min.", "r²SCAN single point with band energies, 2 runs (16 atoms, bands at 1 k-point): 10 s (32 k-points) and 14 s (48 k-points) on 4 vCPUs (AMD EPYC).", "HSE06 single point with band energies (16 atoms, 48 k-points, bands at 5 k-points): 31 s on 16 vCPUs (AMD EPYC).", "HSE06 single point, 3 runs (cell with vacuum): from 48 s (32 atoms, 6 k-points) to 1.7 min (64 atoms, 4 k-points) on 16 vCPUs (AMD EPYC), summing to 4.0 min.", "Together these used 24 vCPU-hours.", "These runs were for 7 cuts of its faces together."]}}